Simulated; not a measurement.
{"formula": "Cu3Ga3Te4Se2", "space_group": "Cc", "property": "effective masses", "method": {"name": "r²SCAN+rVV10 without spin–orbit coupling or phonons, as the bare bands' conductivity masses, averaged over each edge's carriers at 300 K", "program": "The DFT code and BoltzTraP2 26.3.1"}, "notes": ["A carrier's mass is the harmonic mean over directions.", "The distance to the next band is the least at one k-point, among the states within 0.1 eV of the edge.", "A density-of-states mass gives the effective density of states at 300 K, and can lie under the conductivity mass where a band isn't parabolic.", "Spin–orbit coupling on its heavy atoms can change the masses markedly.", "The remaining notes are on the crystal's structure and ground state.", "r²SCAN+rVV10 puts Cu's and Ag's filled d levels too high, so such a compound's gap is typically 0.6 to 1.1 eV too narrow, and can close.", "With spin–orbit coupling a gap in r²SCAN+rVV10 is usually too narrow, so it needn't be nearer the real one than the gap without."], "caution": "Some of these results are doubtful; see the notes after them.", "structure": {"cell": {"a": 20.266, "b": 8.293, "c": 7.149, "beta": 90.26}, "sites": [["Cu", "4a", 0, 0.1137, 0], ["Cu", "4a", 0.1652, 0.3595, 0.1943], ["Cu", "4a", 0.3195, 0.1232, 0.3523], ["Ga", "4a", 0.1593, 0.1178, 0.674], ["Ga", "4a", 0.3293, 0.3744, 0.8457], ["Ga", "4a", 0.4973, 0.1343, 0.029], ["Te", "4a", 0.0397, 0.3639, 0.1823], ["Te", "4a", 0.2006, 0.3774, 0.852], ["Te", "4a", 0.3676, 0.1191, 0.0253], ["Te", "4a", 0.3738, 0.3661, 0.5049], ["Se", "4a", 0.038, 0.1164, 0.6791], ["Se", "4a", 0.2011, 0.1178, 0.3504]], "relaxed_in": "r²SCAN+rVV10", "starting_structure": "a calculated one from the Alexandria database"}, "values": {"electron_mass_mₑ": 0.096, "electron_masses_by_direction_mₑ": {"at 5° from c": 0.095, "along b": 0.097, "at 5° from the normal to the bc plane": 0.098}, "electron_density_of_states_mass_mₑ": 0.086, "effective_density_of_conduction_states_at_300_K_per_cm3": 6.3e+17, "conduction_bottom_at": "Γ", "distance_to_the_next_conduction_band_eV": 0.49, "hole_mass_mₑ": 0.51, "hole_masses_by_direction_mₑ": {"at 6° from c": 0.31, "along b": 0.57, "at 6° from the normal to the bc plane": 1.1}, "hole_density_of_states_mass_mₑ": 0.82, "effective_density_of_valence_states_at_300_K_per_cm3": 1.8e+19, "valence_top_at": "Γ", "distance_to_the_next_valence_band_eV": 0.0}, "ground_state": {"method": "r²SCAN+rVV10", "program": "dft", "energy_above_hull_meV_per_atom": 17, "magnetic_order": "none"}, "notes_on_the_results": {"notes": ["The gap of these bands, 0.50 eV, is well under HSE06's with spin–orbit coupling, 0.92, so a light band's mass is probably too light.", "The remaining notes are on the crystal's structure and ground state.", "The ground state's band edges weren't searched for again with spin–orbit coupling, so its gap with that may be too wide."], "on_the_method": {"known_error": "These bands' gap is far from HSE06's, which our tests don't cover, and a light band's mass can then be off by a factor of two or more."}}, "run_times": {"this_property": ["r²SCAN+rVV10 single point with band energies, 6 runs (24 atoms, 48 k-points): from 51 s (bands at 30 k-points) to 3.5 min (bands at 320 k-points) on 16 vCPUs (AMD EPYC), summing to 14 min.", "BoltzTraP2, band interpolation and Boltzmann transport (24 atoms, 6 bands, 716 irreducible k-points): 14 s on 4 vCPUs (Intel Xeon).", "Together these used 3.6 vCPU-hours."]}}